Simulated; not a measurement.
{"formula": "Sr2Ag4SnBi3", "space_group": "P-4m2", "property": "Bader charges", "method": {"name": "r²SCAN+rVV10, with Bader's analysis of the density", "program": "our DFT code", "known_error": "In our tests on over 100 crystals, our DFT code's and VASP's mean charges of an element differed by 0.01 e in the median, and by about 0.3 e at most, in perchlorates, where our DFT code's match a calculation with all the electrons."}, "notes": ["Sites are numbered by element in the order of the structure's list, and are given only where an element's atoms differ by 0.05 e or more.", "A Bader charge is not an oxidation state: in a salt it's usually smaller, and in an alloy it also counts how the atoms share the space.", "Our own script averages the atoms' charges, and gives any maximum of the density on a bond between two like atoms of a non-metal or metalloid to those atoms.", "Electrons between the atoms, as in an electride, count as an atom's unless the density has a maximum there.", "The values leave out spin–orbit coupling."], "structure": {"cell": {"a": 4.687, "c": 12.326}, "sites": [["Sr", "2g", 0, 0.5, 0.2423], ["Ag", "1a", 0, 0, 0], ["Ag", "1b", 0.5, 0.5, 0], ["Ag", "2g", 0, 0.5, 0.6382], ["Sn", "1c", 0.5, 0.5, 0.5], ["Bi", "1d", 0, 0, 0.5], ["Bi", "2g", 0, 0.5, 0.8622]], "relaxed_in": "r²SCAN+rVV10", "starting_structure": "a calculated one from the Alexandria database"}, "values": {"mean_charges_e": {"Sr": 1.44, "Ag": -0.32, "Sn": -0.12, "Bi": -0.49}, "charges_of_unlike_sites_e": {"Ag1": -0.16, "Ag2": -0.17, "Ag3": -0.48, "Bi1": -0.2, "Bi2": -0.63}, "mean_basin_volumes_Å3": {"Sr": 21.6, "Ag": 24.3, "Sn": 29.3, "Bi": 33.7}}, "ground_state": {"method": "r²SCAN+rVV10", "program": "our DFT code", "energy_above_hull_meV_per_atom": 58, "magnetic_order": "none"}, "notes_on_the_results": {"notes": ["The remaining notes are on the crystal's structure and ground state.", "Spin–orbit coupling takes the ground state's density of states at the Fermi level from 0.28 to 0.22 per eV per atom."]}, "run_times": {"this_property": ["Our DFT code, r²SCAN+rVV10 single point with Bader charges (10 atoms, 324 k-points): 47 s on 4 vCPUs (AMD EPYC)."]}}